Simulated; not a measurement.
{"reaction": "[WOF₅]⁻ + H⁺ + e⁻ ⇌ [WF₅(OH)]⁻", "what": "Reduction of W(VI) with 5 × fluoride, at a net charge of −1, to W(V), with a proton for each electron", "ligand": {"name": "fluoride", "as_a_neutral_molecule": "HF", "SMILES_without_its_movable_protons,_and_with_its_donors_numbered": "[F-:1]"}, "about": "An equilibrium in water at 25 °C and infinite dilution, of the sort that decides what wet etches, cleans and polishes dissolve and keep in solution. A complex here has one central atom, and is given in its lowest form found, with whatever number of bound waters that has. Ions and ligands are crossed to fill series, so many of these species would really precipitate, polymerise or react further, or form too slowly to be seen, and none of that is considered.", "series": ["Reduction of M(VI) with 5 × fluoride, at a net charge of −1, to M(V), with a proton for each electron", "Reduction of W(VI) with 5 × L, at a net charge of −1, to W(V), with a proton for each electron", "Reduction of W(VI) with n × fluoride, at a net charge of −1, to W(V), with a proton for each electron", "Reduction of W(VI) with 5 × fluoride, at a net charge of q, to W(V), with a proton for each electron"], "method": {"solvent": "There are two models of the water, both inside a continuum. The fuller one gives each solute 12 explicit outer waters, beyond any that are bound to its centre. The other has no outer waters. The continuum has no hydrogen bonds, and hydrates small or highly charged ions too weakly, so without outer waters a reaction that neutralises charge is often too favourable by many powers of ten.", "structures": "The learned potential OrbMol-v2, with a cheap continuum and corrections from DFT, searched the number of bound waters, the donors, the protons' places, the shape and the conformation. The lowest forms were then relaxed in B3LYP-D4 by PySCF, in C-PCM water with SMD's radii, with def2-SVP on H to F, def2-TZVP on heavier atoms (less the main groups' f functions), and diffuse functions on N, chalcogens and halogens. They were ranked by their free energy in ωB97M-V, the main method, less 8 kJ/mol for each bound water, which is our estimate of its gain from outer waters. The lowest was given outer waters, as were any close second and any likely form with one or two more bound waters, which may last only among outer ones. The lowest of those was then taken, by that method and the potential's vibrations, or by DFT's own where those were in doubt. It's used in every method. The model with no outer waters uses the form from which that cluster was begun, which needn't be its own lowest. Except under its clusters, a species is described below as it is with no outer waters.", "outer_waters": "The learned potential searched about 250 arrangements of the outer waters on that form, and B3LYP-D4 relaxed the whole of the likeliest cluster in which the solute keeps its protons and ligands. Its vibrations are from one-sided differences of DFT's forces, less the potential's estimate of their anharmonic error. A solute X has the chemical potential of X(H₂O)₁₂, less that of (H₂O)₁₂ at a twelfth of the liquid's concentration. One minimum so stands for the liquid's many arrangements. Bound waters may come off as it relaxes, which leaves more than 12 outer ones, and those further ones are subtracted at water's own chemical potential. The solute's conformation isn't searched again among the waters, so it may keep an inner hydrogen bond that they would really open. A free ligand, or an ion with only water's ligands, usually has the mean of two or three independent searches. Any CCSD(T) value with outer waters is ωB97M-V's, plus what CCSD(T) changes in the reaction without them, in which each proton is for this counted as H₃O⁺ less H₂O. There is none if a species has another form among the waters.", "free_energies": "All methods share the terms for nuclear motion: a rigid rotor with B3LYP-D4's unscaled harmonic vibrations, from differences of its forces, with Grimme's free-rotor entropy for modes under about 100 cm⁻¹. Small imaginary wavenumbers, which waters' nearly free turns often give, count as real. The terms include the spin's multiplicity and the symmetry number, which for a complex and its clusters is that of its donors on the nearest ideal polyhedron, halved if it's chiral and its ligand isn't. A linear complex has the whole molecule's, if that is larger. Other forms, conformers and orbital degeneracy aren't counted. Solutes are at 1 mol/L, and water is the pure liquid.", "stand_ins": "So it searched again, with a closed-shell element standing in for the centre, for the forms and outer waters of [WOF₅]⁻, and for the forms and outer waters of [WF₅(OH)]⁻. DFT relaxed both results with the real element, and the second was taken if it was clearly lower or a new form.", "energies": "Final energies are single points by PySCF, in the def2-TZVPD basis with density fitting, in SMD's continuum of water at 25 °C, with SMD18's radii for Br and I and at least 2 Å for each metal. Elements past Kr have def2's scalar-relativistic core potentials, and there is no other relativity, no spin–orbit coupling and no counterpoise correction. The second continuum is C-PCM, with 1.2 times the van der Waals radii (1.32 Å for H, and at least 2.4 Å for metals) and no surface tensions. The values in a vacuum are on the same structures. There most ions with two or more negative charges don't bind their last electrons, which only the basis holds in. Open shells are unrestricted. Several fillings of the centre's open shell were tried where its levels lie close.", "water": "With outer waters, a water molecule's chemical potential is the step from (H₂O)₁₂ to (H₂O)₁₃, by the means of about 16 searches of each. Without them, it's that of one molecule in the continuum, at 55.34 mol/L.", "electrons": "The electron is at the standard hydrogen electrode, with H₂ gas at 1 bar calculated in the same method.", "properties": "Charges, spins and Wiberg's bond orders are of ωB97M-V's orbitals in SMD, in intrinsic atomic orbitals that are built on the free atoms' Hartree–Fock orbitals. The frontier levels are that calculation's too, where the lowest empty one is often a diffuse state, and the dipole is about the centre of mass.", "tests": "Of 464 species that were searched again with twice the starts, 13 came out over 14 kJ/mol lower with outer waters, which is 2.5 powers of ten in a constant, and 13 as much higher. The largest fall was 25 kJ/mol. Of 925 searches of outer waters on ions that had several, 1 ended over 25 kJ/mol above their middle one, or the lower of two. Such a stray is left out, but wouldn't be noticed in a complex with a ligand, which nearly always has only one. In 189 reactions with no outer waters, ωB97M-V/def2-QZVPPD was 2.9 kJ/mol from the main method on average (4.2% of their free energies' mean size). In 189 reactions with no outer waters, ωB97M-V by Psi4 was 0.9 kJ/mol from the main method on average (1.3% of their free energies' mean size).", "runs": "The runs below include those on rival forms, whose warnings needn't apply to the forms that are used."}, "doubts": ["Some of these results are doubtful; see the notes after them."], "results": [{"model": "with 12 outer waters", "equation": "[WOF₅]⁻ + H⁺ + e⁻ ⇌ [WF₅(OH)]⁻", "known_error": "Against 76 potentials that were measured, or follow from measured constants, ωB97M-V's values with 12 outer waters were 0.20 V off on average (34% of their mean size), with a mean error of +0.12. The other methods' average misses were: PBE0-D3(BJ) 0.19, r²SCAN-D4 0.31, CCSD(T) 0.08 (on 12). Between like-charged cases that differ only in the ion or the ligand, the 104 changes were off by 35% of their measured mean size, and 96% of the 83 of 0.2 V or more had the right sign. Within one oxidation state, the 46 changes were off by 14% of their measured mean size, and 100% of the 35 of 0.2 V or more had the right sign. The check of ωB97M-V, whose marks were 0.3 V, 50% and 85%, was passed. For the 6 with this case's charges, the mean error was +0.17, with a standard deviation of 0.39. Too few have this ion or this ligand to give an error for those.", "scatter": "Independent searches of one solute's outer waters scatter by about 6 kJ/mol, which here is a standard deviation of about 0.08 in the value.", "standard potential against the hydrogen electrode, in V": {"ωB97M-V": -0.47, "PBE0-D3(BJ)": -0.53, "r²SCAN-D4": -0.82}, "agreement": "The 3 methods agree in sign, and span 0.35, or 74% of ωB97M-V's value. They share the structures and the model of the water, whose errors aren't in that spread."}, {"model": "with no outer waters", "equation": "[WOF₅]⁻ + H⁺ + e⁻ ⇌ [WF₅(OH)]⁻", "known_error": "Against 76 potentials that were measured, or follow from measured constants, ωB97M-V's values with no outer waters were 0.47 V off on average (83% of their mean size), with a mean error of +0.43. The other methods' average misses were: PBE0-D3(BJ) 0.36, r²SCAN-D4 0.27, LC-ωPBE-D3(BJ) 0.44, CCSD(T) 0.29 (on 12). Between like-charged cases that differ only in the ion or the ligand, the 104 changes were off by 29% of their measured mean size, and 99% of the 83 of 0.2 V or more had the right sign. Within one oxidation state, the 46 changes were off by 18% of their measured mean size, and 100% of the 35 of 0.2 V or more had the right sign. The check of ωB97M-V, whose marks were 0.3 V, 50% and 85%, was missed. For the 6 with this case's charges, the mean error was +0.29, with a standard deviation of 0.45. Too few have this ion or this ligand to give an error for those.", "standard potential against the hydrogen electrode, in V": {"ωB97M-V": -0.44, "PBE0-D3(BJ)": -0.54, "r²SCAN-D4": -0.84, "LC-ωPBE-D3(BJ)": -0.36}, "agreement": "The 4 methods agree in sign, and span 0.48, or 109% of ωB97M-V's value. They share the structures and the model of the water, whose errors aren't in that spread.", "in_another_continuum": {"ωB97M-V in C-PCM": -0.45}}], "change_per_unit_of_pH_V": -0.059, "free_energy's_parts_kJ_per_mol, with H₂ as the reductant": {"ωB97M-V energy in a vacuum": 38.6, "ωB97M-V SMD solvation": -18.4, "B3LYP-D4 nuclear motion, with spin and symmetry": 22.1, "total with no outer waters": 42.3, "ωB97M-V change to the model with outer waters": 2.8, "total with 12 outer waters": 45.2}, "species": [{"species": "[WOF₅]⁻", "spin": "singlet", "coordination_number": 6, "shape": "octahedral", "opposite_each_other": ["F and F", "F and F", "F and O"], "bonds_to_the_centre": [{"donor": "F", "B3LYP-D4_lengths_Å": [1.898, 1.898, 1.898, 1.899, 1.995], "ωB97M-V_bond_orders": [0.68, 0.68, 0.68, 0.68, 0.47]}, {"donor": "O", "B3LYP-D4_lengths_Å": [1.717], "ωB97M-V_bond_orders": [1.79]}], "ωB97M-V_charges_e": {"W": 2.35, "F, on average": -0.55, "O": -0.62}, "ωB97M-V_levels_eV": {"highest filled": -12.393, "lowest empty": -0.762}, "ωB97M-V_dipole_D": 1.68, "ωB97M-V_SMD_solvation_energy_kJ_per_mol": -200.2, "B3LYP-D4_zero_point_energy_kJ_per_mol": 35.1, "symmetry_number": 4, "searched": {"relaxations by the learned potential": 704, "constitutions ranked by DFT": 15, "forms that DFT began to relax": 7}, "B3LYP-D4_harmonic_wavenumbers_cm⁻¹": "123 126 191 214 215 257 265 308 310 480 573 589 589 646 982", "B3LYP-D4_atoms_Å": "W 0.000 0.000 0.000; F 0.186 1.591 -1.018; F -1.748 0.791 0.546; F 0.668 0.915 1.523; F -1.003 -0.765 -1.419; F -0.520 -1.445 1.115; O 1.507 -0.677 -0.465", "its_clusters_with_outer_waters": [{"hydrogen_bonds_given_to_the_outer_waters": 0, "hydrogen_bonds_taken_from_them": 4, "ωB97M-V_charge_on_them_e": -0.14, "B3LYP-D4_bonds_to_the_centre_Å": {"F": [1.888, 1.888, 1.9, 1.901, 2.046], "O": [1.707]}, "ωB97M-V_chemical_potential_less_that_with_no_outer_waters_kJ_per_mol": 14.2}], "the_first_cluster's_B3LYP-D4_atoms_Å": "W 0.000 0.000 0.000; F -1.271 1.015 0.958; F -1.387 -1.489 0.209; F 0.654 -0.686 1.647; F -0.939 0.345 -1.601; F 0.966 -1.369 -0.895; O 1.170 1.229 -0.180; O -4.115 -4.159 -1.100; H -4.127 -3.174 -1.004; H -4.960 -4.457 -0.729; O 0.496 -4.212 -0.102; H -0.442 -4.505 0.041; H 0.440 -3.309 -0.452; O -0.650 -1.167 4.238; H -0.404 -2.131 4.313; H -0.083 -0.830 3.525; O -4.084 0.456 -2.865; H -4.067 -0.215 -2.143; H -4.985 0.416 -3.217; O -1.997 -5.171 0.386; H -2.748 -4.801 -0.135; H -2.214 -4.971 1.325; O -3.931 -1.426 -0.837; H -4.411 -1.118 -0.028; H -2.991 -1.419 -0.565; O -2.508 -4.466 3.030; H -3.272 -4.855 3.483; H -2.728 -3.508 2.898; O 1.765 -4.017 2.303; H 2.335 -4.798 2.370; H 1.308 -4.106 1.426; O -5.056 -0.665 1.568; H -5.064 0.297 1.683; H -4.266 -0.979 2.070; O -0.099 -3.817 4.317; H -0.935 -4.161 3.930; H 0.574 -3.933 3.602; O -2.772 -1.801 2.570; H -2.282 -1.746 1.724; H -2.125 -1.468 3.237; O -0.232 0.189 6.612; H -0.345 -0.308 5.767; H 0.616 -0.118 6.965"}, {"species": "[WF₅(OH)]⁻", "spin": "doublet", "spins_tried": ["doublet"], "ωB97M-V_⟨S²⟩": 0.752, "coordination_number": 6, "shape": "octahedral", "opposite_each_other": ["F and F", "F and F", "F and OH"], "bonds_to_the_centre": [{"donor": "F", "B3LYP-D4_lengths_Å": [1.889, 1.89, 1.939, 1.94, 1.978], "ωB97M-V_bond_orders": [0.72, 0.72, 0.63, 0.62, 0.54]}, {"donor": "OH", "B3LYP-D4_lengths_Å": [1.923], "ωB97M-V_bond_orders": [0.87]}], "ωB97M-V_charges_e": {"W": 2.22, "F, on average": -0.56, "OH": -0.41}, "ωB97M-V_spin_on_the_centre": 0.87, "most_positive_proton": {"on": "O", "ωB97M-V_charge_e": 0.406, "B3LYP-D4_bond_length_Å": 0.974}, "ωB97M-V_levels_eV": {"highest filled": -8.044, "lowest empty": -0.28}, "ωB97M-V_dipole_D": 3.79, "ωB97M-V_SMD_solvation_energy_kJ_per_mol": -218.6, "B3LYP-D4_zero_point_energy_kJ_per_mol": 59.8, "symmetry_number": 4, "searched": {"relaxations by the learned potential": 352, "constitutions ranked by DFT": 12, "forms that DFT began to relax": 17}, "B3LYP-D4_harmonic_wavenumbers_cm⁻¹": "121 145 162 175 182 187 205 225 236 359 508 549 559 587 602 680 792 3721", "B3LYP-D4_atoms_Å": "W 0.000 0.000 0.000; F -0.026 0.408 -1.896; F -1.867 0.274 0.094; F 1.890 -0.033 -0.031; F 0.167 1.929 0.401; F 0.031 -0.402 1.898; O -0.160 -1.867 -0.431; H -0.182 -2.505 0.304", "its_clusters_with_outer_waters": [{"hydrogen_bonds_given_to_the_outer_waters": 1, "hydrogen_bonds_taken_from_them": 6, "ωB97M-V_charge_on_them_e": -0.14, "B3LYP-D4_bonds_to_the_centre_Å": {"F": [1.882, 1.895, 1.943, 1.946, 1.993], "OH": [1.906]}, "ωB97M-V_chemical_potential_less_that_with_no_outer_waters_kJ_per_mol": 17.0}], "the_first_cluster's_B3LYP-D4_atoms_Å": "W 0.000 0.000 0.000; F 0.365 0.429 -1.862; F -1.844 0.280 -0.333; F 1.842 -0.002 0.390; F 0.035 1.947 0.424; F -0.406 -0.347 1.868; O -0.016 -1.854 -0.441; H -0.218 -2.575 0.240; O -0.604 -3.797 1.229; H -1.315 -3.363 1.769; H -1.057 -4.481 0.711; O -3.564 -3.819 -1.375; H -3.374 -4.625 -0.872; H -2.722 -3.614 -1.856; O 2.406 -2.105 -4.314; H 1.510 -1.692 -4.352; H 2.291 -2.977 -4.754; O -1.242 -3.084 -2.625; H -0.651 -3.862 -2.755; H -0.829 -2.609 -1.869; O 0.728 -5.038 -2.850; H 0.694 -5.871 -2.355; H 1.333 -4.435 -2.339; O -0.166 -1.026 -4.209; H -0.615 -1.789 -3.779; H -0.016 -0.411 -3.467; O -3.917 -1.696 0.338; H -3.794 -2.459 -0.280; H -3.358 -0.989 -0.027; O 1.363 6.162 0.247; H 0.579 6.387 0.769; H 1.089 5.383 -0.293; O 0.709 3.954 -1.297; H -0.053 4.105 -1.876; H 0.438 3.216 -0.711; O 2.228 -3.078 -1.724; H 2.350 -2.649 -2.606; H 1.506 -2.574 -1.295; O -2.408 -2.263 2.563; H -3.011 -2.070 1.801; H -1.780 -1.519 2.553; O 1.982 -4.708 -5.286; H 1.481 -4.951 -4.471; H 1.333 -4.754 -6.004"}], "notes_on_the_results": {"doubts": ["[WF₅(OH)]⁻: Other clusters with outer waters were dropped as DFT relaxed them (in 4 attempts, a hydroxide or hydronium ion split off), so any that lasted may be untypical."]}, "run_times": ["a search by a learned potential (OrbMol-v2, with a cheap continuum), with single points by B3LYP-D4 in C-PCM water in PySCF, 2 runs (3 to 10 atoms): 18 to 66 s each on 8 vCPUs (AMD EPYC).", "relaxation of the likeliest forms by B3LYP-D4 in C-PCM water, in PySCF, 3 runs (10 to 11 atoms): 102 to 706 s each on 8 vCPUs (AMD EPYC, Intel Xeon).", "a search by a learned potential (OrbMol-v2, with a cheap continuum), with single points and forces by B3LYP-D4 in C-PCM water in PySCF, 2 runs (10 to 11 atoms): 115 to 172 s each on 8 vCPUs (AMD EPYC, Intel Xeon).", "a search by a learned potential (OrbMol-v2, with a cheap continuum and a closed-shell stand-in for the centre), with single points by B3LYP-D4 in C-PCM water in PySCF (10 atoms): 42 s on 8 vCPUs (Intel Xeon).", "relaxation of the likeliest forms by B3LYP-D4 in C-PCM water, in PySCF, 2 runs (3 to 7 atoms): 17 to 69 s each on 4 vCPUs (AMD EPYC).", "a search by a learned potential (OrbMol-v2, with a cheap continuum and a closed-shell stand-in for the centre), with single points and forces by B3LYP-D4 in C-PCM water in PySCF, 2 runs (10 to 11 atoms): 131 to 186 s each on 8 vCPUs (AMD EPYC, Intel Xeon).", "vibrations by B3LYP-D4 in C-PCM water, in PySCF, 4 runs (2 to 8 atoms): 5 to 272 s each on 4 vCPUs (AMD EPYC, Intel Xeon).", "def2-TZVPD single points in PySCF, in four functionals in SMD water, and in ωB97M-V also in C-PCM and a vacuum, 7 runs (2 to 8 atoms): 5 to 213 s each on 4 vCPUs (AMD EPYC).", "a search for forms with more bound waters by a learned potential (OrbMol-v2, with a cheap continuum), with single points by B3LYP-D4 in C-PCM water in PySCF (10 atoms): 27 s on 8 vCPUs (AMD EPYC).", "a search of outer waters by a learned potential (OrbMol-v2, with a cheap continuum), 2 runs (43 to 44 atoms): 651 to 812 s each on 32 vCPUs (AMD EPYC).", "relaxation with outer waters by B3LYP-D4 in C-PCM water, in PySCF, 4 runs (43 to 44 atoms): 721 to 4,215 s each on 16 vCPUs (AMD EPYC).", "a search of outer waters by a learned potential (OrbMol-v2, with a cheap continuum), with a closed-shell stand-in for the centre, 2 runs (43 to 44 atoms): 710 to 1,325 s each on 32 vCPUs (AMD EPYC).", "vibrations with outer waters by B3LYP-D4 in C-PCM water, in PySCF, 3 runs (43 to 44 atoms): 1,865 to 2,029 s each on 32 vCPUs (AMD EPYC, Intel Xeon).", "def2-TZVPD single points in PySCF, in three functionals in SMD water, 2 runs (43 to 44 atoms): 763 to 1,156 s each on 16 vCPUs (AMD EPYC).", "relaxation by B3LYP-D4 in C-PCM water, in PySCF (2 atoms): 17 s on 4 vCPUs (AMD EPYC)."]}